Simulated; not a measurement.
{"formula": "Li3FeN2", "space_group": "Ibam", "property": "magnetic ordering temperature, exchange couplings and magnons", "method": {"name": "r²SCAN linear response, with a classical Monte Carlo", "program": "The DFT code and UppASD 6.0.2", "known_error": "On insulators it came within a fifth of the measured ordering temperature for 10 of 16 in our first test, but within a quarter for only 3 of 11 in a second, where it gave 0.5 to 5 times the measured one."}, "notes": ["The spins are turned slightly, with all the electrons free to relax, and the energy is mapped on E = −Σ J e·e over pairs of unit vectors, so a positive J favours parallel spins.", "The response is on a k-mesh of 100 points, with 252 empty bands and a smearing of 0.05 eV.", "The Curie–Weiss temperature is much rougher than an ordering temperature, and can have the wrong sign where couplings compete.", "A coupling's neighbours are the number of such pairs that an atom of its first site has, on average.", "With the same couplings, quantum spins S would have mean-field and Curie–Weiss temperatures (S + 1)/S times as large as these classical ones.", "For Cr, Mn, Fe and Ni, r²SCAN's couplings are about 1.1 to 1.7 times too strong (judging by Alaei et al., arXiv:2504.15764). Classical spins order too low, which partly hides that in the temperature.", "The remaining notes are on the crystal's structure and ground state.", "r²SCAN can choose the wrong magnetic order, or give one to a crystal that really has none."], "caution": "Some of these results are doubtful; see the notes after them.", "values": {"neel_temperature_K": null, "mean_field_temperature_K": 2690, "curie_weiss_temperature_K": -3270, "model_keeps_the_order": true, "magnon_bandwidth_meV": 326, "fastest_magnon_speed_km_per_s": 120, "mean_spins_with_what_they_induce_μB": {"Fe": 3.81}, "chief_couplings": [{"pair": "Fe–Fe", "distance_Å": 2.38, "neighbours": 2, "spins": "opposed", "J_meV": -380.7}, {"pair": "Fe–Fe", "distance_Å": 4.76, "neighbours": 2, "spins": "parallel", "J_meV": -38.8}, {"pair": "Fe–Fe", "distance_Å": 5.36, "neighbours": 2, "spins": "parallel", "J_meV": 0.9}, {"pair": "Fe–Fe", "distance_Å": 5.36, "neighbours": 2, "spins": "opposed", "J_meV": 0.5}, {"pair": "Fe–Fe", "distance_Å": 5.38, "neighbours": 4, "spins": "parallel", "J_meV": 0.9}, {"pair": "Fe–Fe", "distance_Å": 7.14, "neighbours": 2, "spins": "opposed", "J_meV": -3.2}]}, "structure": {"cell": {"a": 4.828, "b": 9.579, "c": 4.758}, "sites": [["Li", "4a", 0, 0, 0.25], ["Li", "8g", 0, 0.2409, 0.25], ["Fe", "4b", 0.5, 0, 0.25], ["N", "8j", 0.2253, 0.3851, 0]], "relaxed_in": "r²SCAN", "starting_structure": "a calculated one from the Materials Project"}, "ground_state": {"method": "r²SCAN", "program": "dft", "energy_above_hull_meV_per_atom": 0, "magnetic_order": "antiferromagnetic"}, "notes_on_the_results": {"notes": ["In this calculation it is an insulator.", "All of one atom's couplings add up to: Fe +696 meV. In such a sum each counts as positive where it favours this order. The model fades them out between 7 and 14 Å, and each sum is of the faded ones, though the chief couplings are given whole. In the model, parallel spins lie 770 meV per spin above this order, with the structure held.", "This order isn't quite stable in the model, but cooling it in UppASD finds nothing that is lower by a thousandth of its energy.", "In a classical Monte Carlo (UppASD) it orders at 197 K, against 2690 K in mean field. Its couplings of over a twentieth of the strongest join the spins only into chains. The Monte Carlo's figure then rests on what little holds the order together, and on the shape of the sample that was simulated, so it isn't given as a value. Whether and where the real crystal orders would also depend on quantum fluctuations and on the anisotropy, which is left out.", "The magnons are from linear spin-wave theory without anisotropy. The long waves' speed in the slowest direction couldn't be settled.", "The remaining notes are on the crystal's structure and ground state.", "The crystal's relaxation began in space group C2/m with 12 atoms in the primitive cell, and ended within 0.03 Å of the higher symmetry of space group Ibam.", "Without a U, the gap in r²SCAN of a compound with moments on an open d shell can be several times too narrow."]}, "run_times": {"this_property": ["r²SCAN single point (24 atoms, 81 k-points, spin-polarised, light settings): 6 s on 16 vCPUs (AMD EPYC).", "r²SCAN single point with exchange couplings (24 atoms, 100 k-points, spin-polarised): 5.2 min on 16 vCPUs (AMD EPYC).", "UppASD, classical Heisenberg Monte Carlo temperature scan with the model's ground state and spin waves (4 spins and 416 couplings per cell, supercells of some thousands of spins): 30 s on 16 vCPUs (AMD EPYC).", "Together these used 93 vCPU-minutes."]}}